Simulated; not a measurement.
{"formula": "Cu2MnSnTe4", "space_group": "I-42m", "property": "phonon spectrum", "method": {"name": "harmonic phonons by finite displacements in r²SCAN+rVV10", "program": "The DFT code for the forces and phonopy 4.13 for the interpolation, with our own scripts for the force constants and sums", "known_error": "In our tests of r²SCAN on magnetic insulators, mostly with a U, the highest optical frequency at Γ, without any longitudinal shift, was typically 1% from the measured one and at worst 35% (17 crystals), and the entropy, which lacks the spins' part, up to 22% too low (4)."}, "notes": ["The force constants are from frozen waves at 6 distinct wavevectors, on a superlattice that is at least 12 Å across.", "Its magnetic state has less symmetry than its space group, as has any distortion that comes with it, which can split modes, and where it makes two kinds of one named point, the softer is listed.", "The band gap in r²SCAN+rVV10 is too small for Born charges, so the LO–TO splitting is left out near Γ, and the top of each band of modes may be too low. So may the highest frequency, and any gap between the bands may be too wide or not be real.", "The sums over the modes are given whether or not the crystal survives to each temperature, and leave out anharmonicity, thermal expansion and the spins' part.", "An instability between the calculated wavevectors could be missed, as could a weak one to a uniform strain.", "The Debye temperature is that of a Debye spectrum with the same mean frequency, and can lie far from the usual one, which rests on the sound waves.", "The dispersion's lines are in the reciprocal axes of the conventional cell, and run from Γ up to the wave that doubles the primitive cell. A point with * is interpolated, which is least sure for the lowest branches, and can make a real mode imaginary. The moments make some equivalent directions unlike. Each line is only one of those, and its indices don't say which. Without the LO–TO splitting, its longitudinal modes may be too low at ζ = 0, and any interpolated point is less sure.", "Wavevectors q are in the reciprocal axes of the conventional cell.", "The values leave out spin–orbit coupling.", "The remaining notes are on the crystal's structure and ground state.", "The ground state's band edges weren't searched for again with spin–orbit coupling, so its gap with that may be too wide. The ground state's two gaps alone don't show whether spin–orbit coupling has inverted the bands.", "r²SCAN+rVV10 can choose the wrong magnetic order, or give one to a crystal that really has none."], "caution": "Some of these results are doubtful; see the notes after them.", "structure": {"cell": {"a": 6.143, "c": 12.247}, "sites": [["Cu", "4d", 0, 0.5, 0.25], ["Mn", "2a", 0, 0, 0], ["Sn", "2b", 0, 0, 0.5], ["Te", "8i", 0.2443, 0.2443, 0.1387]], "relaxed_in": "r²SCAN+rVV10", "starting_structure": "a calculated one from the Materials Project"}, "values": {"has_imaginary_modes": false, "highest_frequency_cm-1": 211, "optical_frequencies_at_gamma_cm-1": [46, 46, 61, 68, 68, 70, 122, 132, 137, 142, 150, 150, 167, 171, 171, 176, 176, 184, 185, 186, 208], "frequencies_at_zone_boundary_cm-1": {"q = (1/2, 1/2, 0)": [33, 36, 39, 39, 39, 47, 61, 69, 106, 107, 120, 129, 153, 158, 158, 161, 172, 172, 176, 177, 184, 187, 187, 207], "q = (0, 0, 1)": [35, 35, 48, 48, 49, 50, 55, 55, 86, 89, 137, 142, 152, 154, 154, 163, 170, 170, 178, 178, 182, 187, 187, 211], "q = (1/2, 0, 1/2)": [38, 46, 50, 55, 55, 57, 68, 71, 88, 98, 117, 125, 144, 146, 167, 167, 172, 172, 178, 179, 181, 191, 191, 200]}, "dispersion_cm-1": {"(ζ, 0, 0)": {"ζ = 0": [0, 0, 0, 46, 46, 61, 68, 68, 70, 122, 132, 137, 142, 150, 150, 167, 171, 171, 176, 176, 184, 185, 186, 208], "ζ = 1/4*": [24, 31, 43, 51, 55, 56, 62, 68, 73, 119, 122, 133, 141, 148, 157, 170, 171, 172, 177, 178, 182, 188, 188, 205], "ζ = 1/2*": [42, 46, 47, 49, 61, 63, 64, 69, 85, 104, 110, 128, 142, 147, 166, 169, 171, 173, 177, 180, 181, 190, 191, 201], "ζ = 3/4*": [41, 46, 48, 48, 54, 55, 59, 60, 89, 94, 121, 133, 149, 150, 164, 166, 170, 172, 179, 180, 181, 187, 190, 206], "ζ = 1": [35, 35, 48, 48, 49, 50, 55, 55, 86, 89, 137, 142, 152, 154, 154, 163, 170, 170, 178, 178, 182, 187, 187, 211]}, "(ζ, ζ, 0)": {"ζ = 0": [0, 0, 0, 46, 46, 61, 68, 68, 70, 122, 132, 137, 142, 150, 150, 167, 171, 171, 176, 176, 184, 185, 186, 208], "ζ = 1/8*": [16, 19, 35, 47, 52, 57, 63, 69, 72, 121, 127, 135, 141, 151, 152, 169, 171, 172, 177, 177, 183, 186, 187, 206], "ζ = 1/4*": [27, 38, 49, 50, 50, 58, 63, 68, 71, 120, 120, 130, 143, 153, 155, 169, 171, 173, 177, 179, 183, 186, 188, 205], "ζ = 3/8*": [34, 42, 43, 46, 46, 49, 53, 71, 90, 117, 119, 129, 148, 155, 157, 166, 171, 173, 177, 177, 185, 186, 186, 206], "ζ = 1/2": [33, 36, 39, 39, 39, 47, 61, 69, 106, 107, 120, 129, 153, 158, 158, 161, 172, 172, 176, 177, 184, 187, 187, 207]}, "(0, 0, ζ)": {"ζ = 0": [0, 0, 0, 46, 46, 61, 68, 68, 70, 122, 132, 137, 142, 150, 150, 167, 171, 171, 176, 176, 184, 185, 186, 208], "ζ = 1/4*": [13, 13, 24, 46, 46, 60, 66, 66, 67, 123, 131, 134, 145, 150, 150, 167, 171, 171, 177, 177, 184, 185, 186, 208], "ζ = 1/2*": [24, 24, 47, 47, 47, 55, 60, 62, 62, 118, 131, 137, 149, 152, 152, 166, 171, 171, 178, 178, 184, 186, 186, 209], "ζ = 3/4*": [32, 32, 47, 47, 51, 53, 57, 57, 69, 104, 135, 140, 151, 154, 154, 164, 170, 170, 178, 178, 183, 186, 187, 210], "ζ = 1": [35, 35, 48, 48, 49, 50, 55, 55, 86, 89, 137, 142, 152, 154, 154, 163, 170, 170, 178, 178, 182, 187, 187, 211]}}, "density_of_states": {"bin_width_cm-1": 20, "percent_of_modes": [0, 6, 20, 8, 2, 7, 6, 10, 23, 13, 4]}, "mean_frequency_cm-1": 122, "mean_frequency_by_element_cm-1": {"Cu": 125, "Mn": 155, "Sn": 127, "Te": 111}, "debye_temperature_of_the_mean_frequency_K": 234, "widest_gap_cm-1": 9, "branch_groups": [{"branches": 23, "range_cm-1": [0, 191], "kinetic_energy_percent": {"Te": 51, "Cu": 26, "Sn": 13}}, {"branches": 1, "range_cm-1": [200, 211], "kinetic_energy_percent": {"Mn": 70, "Te": 27}}], "zero_point_energy_meV_per_atom": 22.7, "vibrational_free_energy_meV_per_atom": {"50 K": 21, "100 K": 15, "200 K": -12, "298 K": -51, "600 K": -213, "1000 K": -488}, "vibrational_entropy_J_per_K_mol_atoms": {"50 K": 7.6, "100 K": 18.1, "200 K": 32.9, "298 K": 42.3, "600 K": 59.4, "1000 K": 72.1}, "isochoric_heat_capacity_J_per_K_mol_atoms": {"50 K": 11.1, "100 K": 18.9, "200 K": 23.1, "298 K": 24.1, "600 K": 24.7, "1000 K": 24.9}, "isochoric_specific_heat_at_298_K_J_per_g_K": 0.238, "mean_on_site_force_constant_N_per_m": {"Cu": 68, "Mn": 90, "Sn": 140, "Te": 117}, "rms_displacement_along_one_axis_at_298_K_Å": {"Cu": 0.14, "Mn": 0.129, "Sn": 0.113, "Te": 0.116}, "rms_displacement_along_one_axis_at_0_K_Å": {"Cu": 0.053, "Mn": 0.052, "Sn": 0.041, "Te": 0.041}, "rms_displacement_by_axis_at_298_K_Å": {"Cu": {"c": 0.145, "perpendicular to c": 0.137}, "Mn": {"c": 0.129, "perpendicular to c": 0.129}, "Sn": {"c": 0.109, "perpendicular to c": 0.116}, "Te": {"c": 0.114, "perpendicular to c": 0.116}}}, "ground_state": {"method": "r²SCAN+rVV10", "program": "dft", "energy_above_hull_meV_per_atom": 23, "magnetic_order": "antiferromagnetic"}, "notes_on_the_results": {"notes": ["With so small a gap the electrons are smeared by 0.15 eV, as a metal's are, which can put some of them across it.", "The zone's boundary is listed only where a wave doubles the cell. The softest mode there has 63% of its kinetic energy on Te and 37% on Cu, and moves the atoms mostly perpendicular to c. Cu moves furthest.", "The forces are those of its calculated antiferromagnetic order at 0 K.", "The remaining notes are on the crystal's structure and ground state.", "Calculated moments can open a gap as narrow as this crystal's in one that is really a metal, as r²SCAN's do in TaSe₂, though a real gap may also be wider."]}, "run_times": {"this_property": ["r²SCAN+rVV10 single point, 114 runs (spin-polarised): from 1.8 min (16 atoms, 192 k-points) to 7.5 min (32 atoms, 96 k-points) on 16 vCPUs, summing to 6.8 h.", "phonopy, phonon spectrum and thermal properties from given force constants (8 atoms): 2 s on 4 vCPUs (AMD EPYC).", "phonopy, phonon density of states from given force constants (8 atoms): 2 s on 4 vCPUs (AMD EPYC).", "phonopy, phonon dispersion from given force constants (8 atoms): 2 s on 4 vCPUs (AMD EPYC).", "Together these used 109 vCPU-hours."]}}